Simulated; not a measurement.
{"formula": "Sr2Cu2Al3", "space_group": "C2/m", "property": "relaxed structure and formation energy", "method": {"name": "r²SCAN", "program": "dft", "known_error": "On alloys and other crystals with few anions or none in our tests, it missed measured formation enthalpies by 0.05 eV per atom and volumes by 1.5% on average. Its competing phases and elements may have used any of our builds. Put on one zero, their energies agreed within 0.13 meV per atom in nine of ten, but about one magnetic run in fifty ended in another state."}, "notes": ["A learned potential took the relaxation's first steps, and DFT finished it. No distortion of lower symmetry was looked for, except any that an order of spins or orbitals brings, so the crystal may be unstable against one.", "The hull is built from a list of measured and predicted phases of these elements, in the same method. Most of those were relaxed by a learned potential and then loosely by DFT, which in a few left the potential's cell as it was.", "In our tests the cohesive energies of 22 transition metals missed by 0.4 eV per atom on average, and a compound carries its elements' errors in proportion.", "The states at the Fermi level are averaged over about 0.1 eV.", "A label such as Al1 counts that element's sites, in the structure's order.", "The formation energy is relative to fcc Sr (ferromagnetic in r²SCAN, unlike the real metal; the moments lower that metal by about 8 meV per Sr atom), fcc Cu and fcc Al.", "Our list of phases has no other structure of this formula, so none was compared."], "values": {"formation_energy_eV_per_atom": -0.259, "energy_above_hull_meV_per_atom": 40, "cohesive_energy_eV_per_atom": 3.42, "band_gap_eV": 0.0, "states_at_fermi_level_per_eV_per_atom": 0.38, "unenhanced_sommerfeld_coefficient_mJ_per_K2_per_mol_of_atoms": 0.89, "density_g_per_cm3": 4.19, "volume_Å3_per_atom": 21.7, "magnetic_order": "none", "dimensions_of_bonding": 3, "is_polar": false, "nearest_neighbours_Å": {"Cu–Al": 2.51, "Sr–Cu": 3.11}, "neighbours": {"Sr": "4 Cu (1 at 3.11 and 3 at 3.38 Å), 8 Al at 3.42 to 3.60 Å and 3 Sr (1 at 3.42 and 2 at 3.71 Å)", "Cu": "5 Al (1 at 2.51, 2 at 2.52 and 2 at 2.61 Å), 1 Cu at 2.79 Å and 4 Sr (1 at 3.11 and 3 at 3.38 Å)", "Al1": "4 Cu at 2.52 Å, 2 Al at 2.71 Å and 6 Sr (2 at 3.55 and 4 at 3.60 Å) [icosahedron]", "Al2": "3 Cu (1 at 2.51 and 2 at 2.61 Å), 3 Al (1 at 2.71 and 2 at 2.74 Å) and 5 Sr (2 at 3.42, 1 at 3.45 and 2 at 3.50 Å)"}, "lowest_mixture_of_other_formulas": [{"formula": "SrCuAl2", "space_group": "Cmcm", "share_of_atoms": 0.762, "formation_energy_eV_per_atom": -0.327, "structure_is_by_analogy": true}, {"formula": "SrCu2Al", "space_group": "R-3m", "share_of_atoms": 0.191, "formation_energy_eV_per_atom": -0.258, "structure_is_by_analogy": true}, {"formula": "Sr", "share_of_atoms": 0.048}], "energy_above_that_mixture_meV_per_atom": 40}, "structure": {"cell": {"a": 11.487, "b": 4.192, "c": 7.596, "beta": 123.81}, "sites": [["Sr", "4i", 0.3674, 0, 0.2366], ["Cu", "4i", 0.3755, 0, 0.7989], ["Al", "2a", 0, 0, 0], ["Al", "4i", 0.1577, 0, 0.4301]], "relaxed_in": "r²SCAN", "before_relaxation": {"source": "a calculated one from the Alexandria database", "space_group": "C2/m", "cell": {"a": 11.52, "b": 4.209, "c": 7.623, "beta": 123.4}, "sites": [["Sr", "4i", 0.3669, 0, 0.2358], ["Cu", "4i", 0.374, 0, 0.7984], ["Al", "2a", 0, 0, 0], ["Al", "4i", 0.1558, 0, 0.4316]]}}, "notes_on_the_results": {"notes": ["The relaxed crystal is itself among the listed phases, one from Alexandria.", "No moments survive from a start with parallel spins."]}, "run_times": {"relaxation_and_ground_state": ["The learned potential PET-MAD, first guess at the structure, which DFT may not use (7 atoms): 11 s on 4 vCPUs (AMD EPYC).", "r²SCAN single point, 3 runs (7 atoms): from 8 s (225 k-points, light settings) to 15 s (225 k-points, spin-polarised, light settings) on 4 vCPUs (AMD EPYC), summing to 33 s.", "r²SCAN single point (7 atoms, 672 k-points): 7 s on 16 vCPUs (AMD EPYC).", "r²SCAN relaxation, 2 runs (7 atoms): 9 s (240 k-points, 5 steps) and 15 s (672 k-points, 3 steps) on 16 vCPUs (AMD EPYC).", "r²SCAN single point with band energies (7 atoms, 288 k-points, bands at 418 k-points): 10 s on 16 vCPUs (AMD EPYC).", "Together these used 14 vCPU-minutes."]}}